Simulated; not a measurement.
{"formula": "K2Sn3Cl8", "space_group": "C2/m", "property": "Bader charges", "method": {"name": "r²SCAN+rVV10, with Bader's analysis of the density", "program": "our DFT code", "known_error": "In our tests on over 100 crystals, our DFT code's and VASP's mean charges of an element differed by 0.01 e in the median, and by about 0.3 e at most, in perchlorates, where our DFT code's match a calculation with all the electrons."}, "notes": ["Sites are numbered by element in the order of the structure's list, and are given only where an element's atoms differ by 0.05 e or more.", "A Bader charge is not an oxidation state: in a salt it's usually smaller, and in an alloy it also counts how the atoms share the space.", "Our own script averages the atoms' charges, and gives any maximum of the density on a bond between two like atoms of a non-metal or metalloid to those atoms.", "The values leave out spin–orbit coupling.", "The remaining notes are on the crystal's structure and ground state.", "The gap of a halide in r²SCAN+rVV10 is typically 25 to 35% too narrow, by our tests."], "caution": "The crystal's structure or ground state is in some doubt; see the notes after the results.", "structure": {"cell": {"a": 15.206, "b": 7.679, "c": 7.366, "beta": 108.58}, "sites": [["K", "4i", 0.2653, 0, 0.8119], ["Sn", "2a", 0, 0, 0], ["Sn", "4h", 0, 0.2388, 0.5], ["Cl", "4i", 0.1354, 0, 0.3718], ["Cl", "4i", 0.3991, 0, 0.5668], ["Cl", "8j", 0.112, 0.2465, 0.8836]], "relaxed_in": "r²SCAN+rVV10", "starting_structure": "a calculated one from the Alexandria database"}, "values": {"mean_charges_e": {"K": 0.88, "Sn": 1.32, "Cl": -0.71}, "charges_of_unlike_sites_e": {"Cl1": -0.73, "Cl2": -0.67, "Cl3": -0.73}, "mean_basin_volumes_Å3": {"K": 21.9, "Sn": 22.2, "Cl": 34.6}}, "ground_state": {"method": "r²SCAN+rVV10", "program": "our DFT code", "energy_above_hull_meV_per_atom": 74, "magnetic_order": "none"}, "notes_on_the_results": {"notes": ["The basins leave out 5% of the cell, where the density is under 0.001 electrons per bohr³.", "The remaining notes are on the crystal's structure and ground state.", "The crystal's relaxation moved far from the starting structure."]}, "run_times": {"this_property": ["Our DFT code, r²SCAN+rVV10 single point with Bader charges (13 atoms, 100 k-points): 6 s on 16 vCPUs (AMD EPYC)."]}}